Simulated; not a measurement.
{"formula": "NaLi2AcAs2", "space_group": "P-3m1", "property": "refractive index and optical absorption", "method": {"name": "r²SCAN by independent particles, moved to HSE06's gap, without excitons, local fields, phonons or spin–orbit coupling", "program": "dft", "known_error": "In our tests on 54 crystals with direct gaps over 1.2 eV, it missed the refractive index measured below the gap by 3% on average, while Abbe numbers were about a quarter too high, and absorption near the edge was often only half the measured."}, "notes": ["The onsets share the error of HSE06's gap. In our tests on 150 semiconductors to which it gave 1 to 4 eV, HSE06 missed the measured gap by 0.3 eV on average, and was up to about 1 eV too narrow in ionic ones.", "The remaining notes are on the crystal's structure and ground state.", "The gap in r²SCAN is typically 20 to 30% too narrow, by our tests."], "caution": "Some of these results are doubtful; see the notes after them.", "structure": {"cell": {"a": 4.514, "c": 7.414}, "sites": [["Na", "1a", 0, 0, 0], ["Li", "2d", "1/3", "2/3", 0.1451], ["Ac", "1b", 0, 0, 0.5], ["As", "2d", "1/3", "2/3", 0.7596]], "relaxed_in": "r²SCAN", "starting_structure": "a calculated one from the Alexandria database"}, "values": {"refractive_index_at_long_wavelengths": 2.98, "electronic_permittivity": 8.89, "refractive_index_at_589_nm": 3.78, "refractive_index_at_589_nm_by_polarisation": {"across c": 3.85, "along c": 3.63}, "birefringence_at_long_wavelengths": 0.003, "birefringence_at_589_nm": 0.216, "abbe_number": null, "onset_of_direct_absorption_at_1_per_μm_eV": 1.76, "onset_above_band_gap_eV": 0.47, "onset_of_direct_absorption_at_10_per_μm_eV": 2.02, "direct_absorption_at_589_nm_per_μm": 13, "efficiency_of_an_ideal_solar_cell_0.5_μm_thick_by_direct_absorption_percent": 18.5}, "ground_state": {"method": "r²SCAN", "program": "dft", "energy_above_hull_meV_per_atom": 0, "magnetic_order": "none"}, "notes_on_the_results": {"notes": ["Every transition is moved up by 0.22 eV, which makes the least direct gap 1.75 eV, as in HSE06. The band gap in HSE06 is 1.29 eV, and without phonons nothing is absorbed between the two.", "The transition across r²SCAN's least direct gap, at L, is allowed: its Kane energy 2|p|²/m is 1.51 eV, as a mean over polarisations (0.71 across c and 3.1 along c).", "The polarisations' onsets lie close together: their spread, from where one reaches 1 per μm to where all do, is 0.04 eV.", "Up to 9 eV, the mean ε₂, smoothed by 0.1 eV, has peaks of 10 at 3.1 eV and 13 at 5.0 eV.", "Light of 589 nm lies above the direct gap, so the index there is the real part of a complex one, which we haven't tested and which can change fast with the wavelength. The mean index doesn't rise from 656 nm to 486, where it is 3.74 and 3.59, so it has no Abbe number.", "Sunlight (AM1.5G) offers 36.2 mA/cm² above the band gap of 1.29 eV, of which a film 500 nm thick on a mirror, with no reflection at its front, absorbs 20.6 by direct transitions. With only the radiative loss of a perfect absorber with that gap, a film's efficiency would be 18.5%. With so indirect a gap a real film also absorbs with a phonon's help, as silicon does, and could be far more efficient.", "Spin–orbit coupling, which is left out, narrows the least direct gap by 0.11 eV, and may move the onsets by as much."]}, "run_times": {"this_property": ["HSE06 single point with band energies (6 atoms, 144 k-points, bands at 1 k-point): 19 s on 16 vCPUs (AMD EPYC).", "r²SCAN single point with independent-particle optics, 2 runs (6 atoms, 144 k-points): 10 s (1 k-point for the optics, 23 empty bands) and 3.8 min (38 empty bands, k·p interpolation between the k-points) on 4 vCPUs (AMD EPYC).", "Together these used 21 vCPU-minutes."]}}